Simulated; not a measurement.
{"formula": "ScAlCO", "space_group": "R-3m", "property": "band gap under pressure", "method": {"name": "r²SCAN, from cells of slightly less and more volume with the shape and atoms relaxed, at 0 K", "program": "dft", "known_error": "In our tests of r²SCAN on nine mostly stiff crystals without moments, the gap's dE/d ln V was on average 1.0 eV from the measured one and its dE/dP 7 meV per GPa, though a soft crystal's error per GPa can be many times that."}, "notes": ["The remaining notes are on the crystal's structure and ground state.", "A real form can lie above another if it is made at high pressure or temperature. DFT can also misrank two forms, as r²SCAN puts rutile above anatase, and hcp Co above bcc."], "caution": "Some of these results are doubtful; see the notes after them.", "values": {"gap_slope_with_pressure_meV_per_GPa": -2.1, "gap_slope_with_log_volume_eV": 0.4, "least_direct_gap_slope_with_log_volume_eV": -1.8, "hydrostatic_bulk_modulus_GPa": 185}, "structure": {"cell": {"a": 3.27, "c": 30.08}, "sites": [["Sc", "3a", 0, 0, 0], ["Sc", "3b", 0, 0, 0.5], ["Al", "6c", 0, 0, 0.2391], ["C", "6c", 0, 0, 0.1181], ["O", "6c", 0, 0, 0.3002]], "relaxed_in": "r²SCAN", "starting_structure": "a measured one from the Crystallography Open Database"}, "ground_state": {"method": "r²SCAN", "program": "dft", "energy_above_hull_meV_per_atom": 15, "band_gap_eV": 0.62, "magnetic_order": "none"}, "notes_on_the_results": {"notes": ["With 2% less and more volume (steps of 0.02 in ln V), and the shape and atoms relaxed, the pressure changes by +3.85 and −3.56 GPa, which is a bulk modulus of 185 GPa. Each 1% of volume changes a by 0.33% and c by 0.35%.", "The r²SCAN gap changes by −9 meV when squeezed and by +7 meV when stretched, so dE/d ln V is 0.40 eV and dE/dP is −2.1 meV per GPa.", "The least direct gap changes by +36 meV when squeezed and by −36 meV when stretched, so its dE/d ln V is −1.80 eV and its dE/dP is 9.7 meV per GPa.", "A slope of under 1 eV in the volume is within the method's error, so even its sign is unsure.", "The remaining notes are on the crystal's structure and ground state.", "The crystal lies 15 meV per atom above another structure of this formula, one from the Materials Project in space group P6_3mc.", "At its size, the gap in r²SCAN is typically 20 to 40% too narrow, by our tests, and can be under half the real one."]}, "run_times": {"this_property": ["r²SCAN relaxation in a fixed cell, 5 runs (8 atoms, 432 k-points): from 9 s (2 steps) to 16 s (4 steps) on 4 vCPUs (AMD EPYC), summing to 59 s.", "r²SCAN single point with band energies, 3 runs (8 atoms, bands at 35 k-points): from 10 s (256 k-points) to 11 s (338 k-points) on 4 vCPUs (AMD EPYC), summing to 31 s.", "Together these used 6.0 vCPU-minutes."]}}